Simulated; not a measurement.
{"material": "AuPb₂ with Zn on 2 of 8 Au sites and Al on 2 of 16 Pb sites", "family": "alloyed compounds of solder joints and wire bonds", "design": {"compound": "AuPb2", "pad_additive": "Zn", "pad_percent": 30, "solder_additive": "Al", "solder_percent": 10}, "formula": "Au3ZnPb7Al", "started_from": "a measured structure of the plain compound (Wyckoff, Crystal Structures, volume 1, 1963; Crystallography Open Database 9009123)", "space_group_of_that_start": "I4/mcm", "method": "r²SCAN, at 0 K, with the cell and atoms relaxed and without spin–orbit coupling", "check_against_measurements": {"summary": "For plain compounds the change of volume passed its check against diffraction, where differences between two missed by 1.6 percentage points (root mean square, 106 crystals), or 2.1 for those of Fe and Co (19). So did an additive's effect on it in alloys without Fe or Co, missing by 0.8 in 10 series. The heat was compared with calorimetry on 52 crystals, and on 11 additions, whose effects it missed by 3.7 kJ for each mole of atoms, against a bar of 2.5, and the energy above rivals is unchecked.", "properties": {"change of volume": {"bar": "missed, with an error in an additive's effect of 1.01 percentage points in alloys with Fe or Co, the only ones that missed, against a bar of 1 and 1.7 for predicting no change", "least_change_taken_as_resolved": "2.2 percentage points"}, "heat of reaction": {"bar": "missed, with an error in a change of 11 kJ for each mole of atoms, against a bar of 8 and 27 for predicting no change", "least_change_taken_as_resolved": "11.1 kJ/mol of atoms"}}}, "warnings": "The compound is in the lowest of the ordered structures that were tried, which isn't always the one that is known, and it may form only when hot or under pressure. Most measured compounds of Cu, Ni, Fe and Co give out more heat than is calculated, so a positive heat needn't mean that one doesn't form. The rivals are the elements and a list of binary compounds, calculated in the same way, with no solid solutions or ternary compounds. Phonons aren't tested.", "volume_change_on_forming_from_the_solid_elements_percent": 1.86, "heat_of_formation_kJ_per_mole_of_atoms": -5.15, "energy_above_its_rivals_kJ_per_mole_of_atoms": 7.26, "rivals_lowest_mixture_by_shares_of_the_atoms": {"Pb": 0.208, "AuAl2": 0.125, "AuPb3": 0.5, "AuZn": 0.167}, "largest_move_of_an_atom_on_relaxing_angstrom": 2.3, "largest_strain_of_the_cells_shape_percent": 2.9, "passes_the_test_of_stability": false, "test_of_stability": "On relaxing, no atom moves by over 0.6 Å and the cell's shape strains by at most 12%. The crystal also lies at most 5 kJ for each mole of atoms above its rivals, or, if the compound without additives already lies above its own rivals, at most 5 kJ more than that.", "volume_cubic_angstrom_per_atom": 25.556, "density_g_per_cm3": 11.553, "structure_before_relaxing": {"cell_angstrom": [[9.3091, 0.0, 0.0], [-3.4768, 8.6355, 0.0], [-3.4768, -3.9391, 7.6847]], "symbols": ["Au", "Au", "Al", "Al", "Pb", "Pb", "Au", "Au", "Pb", "Pb", "Pb", "Pb", "Zn", "Au", "Pb", "Pb", "Pb", "Pb", "Au", "Zn", "Pb", "Pb", "Pb", "Pb"], "fractional_positions": [[0.75, 0.5, 0.75], [0.75, 0.25, 0.5], [0.583, 0.875, 0.458], [0.417, 0.125, 0.542], [0.417, 0.542, 0.625], [0.583, 0.458, 0.375], [0.25, 0.75, 0.5], [0.25, 0.5, 0.25], [0.083, 0.125, 0.208], [0.917, 0.375, 0.292], [0.917, 0.792, 0.375], [0.083, 0.708, 0.125], [0.75, -0.0, 0.25], [0.75, 0.75, -0.0], [0.583, 0.375, 0.958], [0.417, 0.625, 0.042], [0.417, 0.042, 0.125], [0.583, 0.958, 0.875], [0.25, 0.25, 0.0], [0.25, 0.0, 0.75], [0.083, 0.625, 0.708], [0.917, 0.875, 0.792], [0.917, 0.292, 0.875], [0.083, 0.208, 0.625]]}, "structure_after_relaxing": {"cell_angstrom": [[9.2636, 0.2568, -0.0132], [-3.2111, 8.5368, 0.0323], [-3.5876, -4.0106, 7.6685]], "symbols": ["Au", "Au", "Al", "Al", "Pb", "Pb", "Au", "Au", "Pb", "Pb", "Pb", "Pb", "Zn", "Au", "Pb", "Pb", "Pb", "Pb", "Au", "Zn", "Pb", "Pb", "Pb", "Pb"], "fractional_positions": [[0.75098, 0.49437, 0.73734], [0.7069, -0.02149, 0.47211], [0.43072, 0.82336, 0.47852], [0.56928, 0.17664, 0.52148], [0.41507, 0.54645, 0.63314], [0.58493, 0.45355, 0.36686], [0.2931, 1.02149, 0.52789], [0.24902, 0.50563, 0.26266], [0.12486, 0.13031, 0.23669], [0.92203, 0.38133, 0.29227], [0.89681, 0.77665, 0.37417], [0.08133, 0.71698, 0.11466], [0.77409, 0.02095, 0.23625], [0.75251, 0.76407, 0.00801], [0.5871, 0.37183, 0.93979], [0.4129, 0.62817, 0.06021], [0.42085, 0.02738, 0.13125], [0.57915, 0.97262, 0.86875], [0.24749, 0.23593, -0.00801], [0.22591, -0.02095, 0.76375], [0.07797, 0.61867, 0.70773], [0.87514, 0.86969, 0.76331], [0.91867, 0.28302, 0.88534], [0.10319, 0.22335, 0.62583]]}, "additives_sites": "One ordered arrangement, the lowest that the learned potential PET-MAD found on relaxing candidates. It also gave the starting volume.", "run_times": ["search of arrangements with the learned potential PET-MAD (24 atoms): 96 s on 16 vCPUs (AMD EPYC).", "r²SCAN relaxation of the cell (24 atoms): 1,482 s on 16 vCPUs (AMD EPYC).", "r²SCAN relaxation of the cell (24 atoms): 762 s on 60 vCPUs (AMD EPYC).", "r²SCAN bands in the DFT code (24 atoms): 50 s on 60 vCPUs (AMD EPYC)."]}